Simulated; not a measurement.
{"formula": "Rb5AuO2Te", "space_group": "P4/mmm", "property": "band gap", "method": {"name": "HSE06, without phonons or spin–orbit coupling, but for the values that name the coupling", "program": "dft", "known_error": "In our tests on 150 semiconductors to which it gave 1 to 4 eV, HSE06 missed the measured gap by 0.3 eV on average, and was up to about 1 eV too narrow in ionic ones."}, "notes": ["The change that spin–orbit coupling makes to the gap is from HSE06 made self-consistent with it.", "In our tests on 16 gaps under 4 eV, HSE06 with the coupling was 0.2 eV narrower than measured on average, and it can be 1 eV narrower in an ionic crystal."], "values": {"band_gap_eV": 2.33, "gap_type": "indirect", "valence_top_at": "Z", "conduction_bottom_at": "X", "least_direct_gap_eV": 2.42, "least_direct_gap_at": "X", "band_gap_with_spin_orbit_eV": 2.21, "least_direct_gap_with_spin_orbit_eV": 2.37}, "structure": {"cell": {"a": 5.616, "c": 9.444}, "sites": [["Rb", "1a", 0, 0, 0], ["Rb", "4i", 0, 0.5, 0.2647], ["Au", "1b", 0, 0, 0.5], ["O", "2g", 0, 0, 0.2882], ["Te", "1c", 0.5, 0.5, 0]], "relaxed_in": "r²SCAN+rVV10", "starting_structure": "a calculated one from the Alexandria database"}, "ground_state": {"method": "r²SCAN+rVV10", "program": "dft", "energy_above_hull_meV_per_atom": 0, "band_gap_eV": 1.23, "band_gap_with_spin_orbit_eV": 1.11, "magnetic_order": "none"}, "run_times": {"this_property": ["HSE06 single point with band energies, 2 runs (9 atoms): 9 s (18 k-points, bands at 1 k-point) and 17 s (75 k-points, bands at 4 k-points) on 16 vCPUs (Intel Xeon).", "HSE06+SOC single point with band energies (9 atoms, 18 k-points, bands at 1 k-point): 34 s on 16 vCPUs (Intel Xeon).", "Together these used 16 vCPU-minutes."]}}